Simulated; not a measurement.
{"formula": "CoI2", "space_group": "P-3m1", "property": "orbital make-up of the electronic states", "method": {"name": "r²SCAN+U+rVV10 (U = 2.3 eV on Co), with Löwdin's projections of the states", "program": "our DFT code", "known_error": "In our tests on eleven compounds of Cr to Ni, VASP's U, which acts on other orbitals than our DFT code's, gave the d states 1 to 9 points more of the valence edge, in one made the lowest empty state another band's, and moved the d states' centre up by up to 0.4 eV and the anion's p down by up to 0.6 in the five where those were compared, while another choice of orbitals often changes a share by 10 to 60% of itself."}, "notes": ["Our DFT code projects the states on free atoms' orbitals, made orthogonal by Löwdin's method, and our own script averages over energy, so counts and shares are approximate.", "A shell's centre is the mean energy of the middle 80% of its filled states, over all its element's atoms, and its marks are the means around their 10% and 90% points. Its count includes its share of the bonds, so a formally empty shell has one too.", "Energies are from the valence-band top, and states are counted down to −12 eV, or −17 for I 5p. A shell may have gaps between its marks, so its centre is a mean and needn't be a level. Weight in a distant band can pull a mark far out, and the centre too.", "The U lowers the filled states of the shell that it acts on and raises the empty ones, so these figures depend on its size.", "The shares of the highest filled and the lowest empty state are means over any states that are degenerate with them. Those within 0.3 eV can differ, since a flatter band nearby can outweigh that state.", "The rest of the states lies in shells that aren't named, such as most elements' outer s, or in no orbital, as between the atoms. Most metals' empty p shells aren't projected on, so their neighbours' counts and shares take in part of that weight.", "These states are calculated without spin–orbit coupling, which would split I 5p.", "The remaining notes are on the crystal's structure and ground state.", "In our tests on five chlorides and bromides, the gap in r²SCAN with a U was up to 1.5 eV too narrow.", "With spin–orbit coupling a gap in r²SCAN+U+rVV10 is usually too narrow, so it needn't be nearer the real one than the gap without.", "r²SCAN+U+rVV10 can choose the wrong magnetic order, or give one to a crystal that really has none."], "caution": "The crystal's structure or ground state is in some doubt; see the notes after the results.", "values": {"filled_shells": {"Co 3d": {"electrons_per_atom": 7.3, "centre_eV": -3.91, "lower_mark_eV": -5.3, "upper_mark_eV": -1.6}, "I 5p": {"electrons_per_atom": 5.4, "centre_eV": -1.98, "lower_mark_eV": -4.1, "upper_mark_eV": -0.4}}, "shares_within_0.3_eV_of_the_valence_band_top_percent": {"I 5p": 92, "Co 3d": 7, "the rest": 1}, "shares_within_0.3_eV_of_the_conduction_band_bottom_percent": {"Co 3d": 93, "I 5p": 3, "the rest": 3}, "shares_of_the_highest_filled_state_percent": {"I 5p": 93, "Co 3d": 7}, "shares_of_the_lowest_empty_state_percent": {"Co 3d": 95, "the rest": 5}}, "structure": {"cell": {"a": 4.039, "c": 6.642}, "sites": [["Co", "1a", 0, 0, 0], ["I", "2d", "1/3", "2/3", 0.2357]], "relaxed_in": "r²SCAN+U+rVV10 (U = 2.3 eV on Co)", "starting_structure": "a calculated one from the Materials Project"}, "ground_state": {"method": "r²SCAN+U+rVV10", "program": "our DFT code", "energy_above_hull_meV_per_atom": 0, "magnetic_order": "antiferromagnetic"}, "notes_on_the_results": {"notes": ["The remaining notes are on the crystal's structure and ground state.", "The electrons with a U may settle in several states, and this is the lowest that a search found in this cell."]}, "run_times": {"this_property": ["Our DFT code, r²SCAN+U+rVV10 single point with density of states (6 atoms, 147 k-points, 1,280-point k-mesh for the density of states, spin-polarised): 14 s on 16 vCPUs (AMD EPYC)."]}}